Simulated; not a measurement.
{"formula": "Li3Al(BO3)2", "space_group": "P-1", "property": "electronic permittivity and Born charges", "method": {"name": "HSE06 perturbation theory, with the ions held, on the structure from r²SCAN", "program": "dft", "known_error": "In our tests of HSE06 on 19 crystals without moments, the electronic permittivity was typically 2% from the measured one, and at worst 35% too low."}, "notes": ["The indices and the reflectance, at normal incidence, hold well below the gap and above the vibrations, and the polarisability is by Clausius and Mossotti's relation. A single permittivity is a mean over directions, and the single index and the reflectance follow from the mean electronic permittivity. The principal indices are listed lowest first, and the birefringence is their spread.", "Tensors have x along a and y in the plane of a and b, and a Born tensor is that of the atom at its site's listed position, with a row for each direction of the field. An element's sites are numbered in the structure's order.", "The structure's stability wasn't tested in HSE06.", "The remaining notes are on the crystal's structure and ground state.", "The gap in r²SCAN is typically 20 to 30% too narrow, by our tests."], "caution": "The crystal's structure or ground state is in some doubt; see the notes after the results.", "structure": {"cell": {"a": 4.871, "b": 6.159, "c": 7.879, "alpha": 74.61, "beta": 89.29, "gamma": 89.49}, "sites": [["Li", "2i", 0.1682, 0.2626, 0.3892], ["Li", "2i", 0.1765, 0.9687, 0.7385], ["Li", "2i", 0.3192, 0.1037, 0.0716], ["Al", "2i", 0.3508, 0.4471, 0.7278], ["B", "2i", 0.1642, 0.6732, 0.0901], ["B", "2i", 0.3414, 0.8215, 0.4301], ["O", "2i", 0.1208, 0.3377, 0.8978], ["O", "2i", 0.2085, 0.9904, 0.3192], ["O", "2i", 0.2266, 0.7059, 0.592], ["O", "2i", 0.2924, 0.8366, 0.9681], ["O", "2i", 0.3103, 0.5139, 0.2167], ["O", "2i", 0.3882, 0.2419, 0.6045]], "relaxed_in": "r²SCAN", "starting_structure": "a measured one from the Crystallography Open Database"}, "values": {"electronic_permittivity": 2.48, "refractive_index": 1.58, "principal_refractive_indices": [1.537, 1.591, 1.599], "birefringence": 0.062, "reflectance_below_the_gap": 0.05, "electronic_polarisability_Å3_per_formula_unit": 9.0, "electronic_permittivity_tensor": [[2.52, -0.03, -0.02], [-0.03, 2.43, -0.09], [-0.02, -0.09, 2.5]], "born_charges_e": [{"site": "Li1", "mean": 1.03, "tensor": [[1.07, 0, 0.03], [0.03, 1.06, -0.02], [-0.01, -0.07, 0.94]]}, {"site": "Li2", "mean": 1.07, "tensor": [[1.07, 0.01, -0.05], [-0.04, 1.06, 0], [0.07, 0.03, 1.09]]}, {"site": "Li3", "mean": 1.04, "tensor": [[1.01, 0.01, 0.05], [0.04, 1.07, -0.06], [-0.04, -0.09, 1.05]]}, {"site": "Al", "mean": 2.69, "tensor": [[2.78, -0.09, -0.32], [-0.19, 2.58, -0.07], [0.06, -0.11, 2.71]]}, {"site": "B1", "mean": 2.12, "tensor": [[2.79, 0.03, 0.09], [0.15, 1.5, -0.72], [-0.12, -0.82, 2.07]]}, {"site": "B2", "mean": 2.0, "tensor": [[2.14, -0.6, -0.17], [-0.63, 1.57, -0.66], [-0.3, -0.57, 2.29]]}, {"site": "O1", "mean": -1.71, "tensor": [[-2.52, -0.1, 0.35], [-0.07, -1.18, 0.09], [0.3, 0.13, -1.42]]}, {"site": "O2", "mean": -1.62, "tensor": [[-1.53, 0.35, -0.25], [0.38, -1.67, 0.35], [-0.26, 0.34, -1.66]]}, {"site": "O3", "mean": -1.66, "tensor": [[-1.41, 0.11, 0.31], [0.1, -1.47, 0.51], [0.31, 0.49, -2.1]]}, {"site": "O4", "mean": -1.65, "tensor": [[-1.57, -0.26, 0.22], [-0.26, -1.54, 0.41], [0.28, 0.48, -1.84]]}, {"site": "O5", "mean": -1.66, "tensor": [[-1.87, 0.22, -0.51], [0.15, -1.4, 0.37], [-0.49, 0.4, -1.72]]}, {"site": "O6", "mean": -1.65, "tensor": [[-1.96, 0.33, 0.24], [0.34, -1.58, -0.19], [0.2, -0.21, -1.41]]}]}, "ground_state": {"method": "r²SCAN", "program": "dft", "energy_above_hull_meV_per_atom": 16, "magnetic_order": "none"}, "notes_on_the_results": {"notes": ["The remaining notes are on the crystal's structure and ground state.", "Learned potentials relaxed some other structures of this formula and put them higher, and DFT didn't calculate them, so one may still be lower."]}, "run_times": {"this_property": ["HSE06 single point (24 atoms, 18 k-points): 15 s on 16 vCPUs (AMD EPYC).", "HSE06 DFPT permittivity and Born charges with their ground state (24 atoms, 18 k-points, further k-points of its own for the field's response): 66 s on 16 vCPUs (AMD EPYC).", "Together these used 22 vCPU-minutes."]}}